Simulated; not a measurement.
{"material": "amorphous SiO₂/largely crystalline HfO₂ with an oxide layer of 50% Dy and 50% Gd, at 3.6×10¹⁴ cations/cm²", "family": "thinner and thicker dipole layers between amorphous silica and largely crystalline hafnia", "design": {"dopant": "Dy", "codopant": "Gd", "share": 50, "cations": 4}, "added_cations_1e14_per_cm2": {"Dy": 1.81, "Gd": 1.81}, "method": "Learned potentials made this structure. NEP89 quenched the two films, and PET-MAD relaxed them, and then, with every mass set to 25 u, melted the middle of the stack at 5000 K, held it at 3200 K for 4.5 ps, cooled it to 1400 K in 9 ps and then to 100 K, and relaxed it. r²SCAN in VASP at 420 eV (PAW, Γ point, dipole correction) then relaxed it for up to 12 steps, towards 0.12 eV/Å. Atoms tagged 0 stayed where the potentials put them, and those tagged 2 moved as one body. A threshold shift is the vacuum step of a blank, which is the same stack with a layer of HfO₂, less this stack's. The learned potential is poor for open 4f shells, so it melted Y in place of Dy, and only the DFT relaxation tells the two apart. There Dy is trivalent, with its 4f electrons held in the core, so their levels are left out of the gap. The learned potential is poor for open 4f shells, so it melted Y in place of Gd, and only the DFT relaxation tells the two apart. There Gd is trivalent, with its 4f electrons held in the core, so their levels are left out of the gap. Our DFT code has no PAW file of Eu, Gd or Yb with 4f in the core, so VASP calculated these cells. The undoped ones are our DFT code's. The blank's layer has as many cations as this one. What HSE06 adds to the blank is taken from a blank with eight. No cell was tested for whether bonds still join the silica to the hafnia.", "check_against_measurements": "At this dose the method failed its check. With La, Al and Y, mean shifts from the blank were 0.165 V off, where predicting no shift gives 0.166, though the three came out in the measured order. From the stack with no layer, which wasn't the check's zero, they were 0.05 V off. The measured values were interpolated or scaled from other doses, and the other elements and quantities are unchecked at this one. Measured with Dy alone, in other stacks: about −0.25 V from a 1 nm cap, of which an unknown share reached the interface (Van Elshocht et al., Journal of Vacuum Science and Technology B 27, 209, 2009). Measured with Gd alone, in other stacks: about −0.35 V from a cap of unknown dose, though +0.11 V without the gate's silicon overlayer (Caraveo-Frescas et al., Applied Physics Letters, 2012).", "limits": "There is no silicon channel, gate metal or fixed charge, and the layer was put at the interface by hand. The potentials have no explicit long-range electrostatics. PET-MAD's energies favour large dipoles more than r²SCAN's do, so it probably exaggerates differences between layers. The slab's free faces can set its gap. The melt's height is fixed by an assumed volume for each oxide, which the added thickness mostly repeats.", "note": "This is one small glass. Its step scatters from glass to glass by 0.6 to 1.2 V, depending on the layer, so only the mean of many is a prediction. A state's shares are of its weight inside VASP's PAW spheres, and another division would give other shares.", "caution": "Some of these results are doubtful; see the notes after them.", "zero_of_the_shifts": "The blank only adds HfO₂ to HfO₂, which should shift nothing, yet its vacuum step lies 0.21 ± 0.05 V from that of the stack with no layer, for an unknown cause. So the zero of these shifts is unsure by about that much, and those from the blank were mostly more negative than the measured ones.", "threshold_shift_of_all_cells_V": {"mean": -0.305, "standard_error": 0.072, "cells": 127, "mean_from_the_stack_with_no_layer": -0.09}, "r2SCAN": {"vacuum_step_hafnia_less_silica_eV": -2.109, "slab_gap_eV": 1.592, "highest_filled_state_shares": {"O": 0.98, "Si": 0.02, "Hf": 0.0, "Gd": 0.0, "Dy": 0.0}, "lowest_empty_state_shares": {"O": 0.17, "Si": 0.0, "Hf": 0.49, "Gd": 0.12, "Dy": 0.22}, "threshold_shift_V": 0.662, "largest_force_left_eV_per_angstrom": 0.104, "dopants": {"Dy": {"effective_coordination_number": 5.26, "oxygen_bond_angstrom": 2.238, "share_of_its_oxygens_on_Si": 0.09, "share_of_its_oxygens_on_Hf": 0.91}, "Gd": {"effective_coordination_number": 5.38, "oxygen_bond_angstrom": 2.345, "share_of_its_oxygens_on_Si": 0.36, "share_of_its_oxygens_on_Hf": 0.73}}, "Si_O_Si_bridges": 46, "oxygens_on_one_Si": 4, "O_O_bonds": 0}, "structure_from_the_learned_potentials": {"cell_angstrom": [10.5, 10.5, 28.0], "elements": "O Si O O O O Si O O O Si O O Si O O Si Si Si O O Si O O O Si Si O Si O O O Si O O Si Si O O Si O Si O Si O O O O Si Si O O Si O O Si O O Si O O O O O O O Si O O O Si O O O Hf O O O O O Hf O O Hf O O Hf O O O Hf O O O Hf O O O Hf O Hf O O O O O O O O O O O Hf O O Hf Hf Hf O O Hf O O Hf Hf Hf Hf Hf Hf Hf O O O Hf Hf Hf O O O O O O Hf O O O O Gd Gd Dy Dy O O O", "tags": "0100100010110011011101001011001101001001100010000001001000010111011011111122122211121122122121122121112221121222221121222221212221111111211112121111111111", "positions_angstrom": [[7.891, 5.193, 6.502], [9.325, 1.816, 10.581], [6.822, 0.282, 8.232], [1.609, 0.13, 8.183], [1.895, 1.702, 10.477], [0.536, 1.276, 6.061], [8.693, 3.921, 7.167], [8.406, 7.182, 8.204], [3.176, 9.588, 11.831], [0.491, 7.145, 8.096], [8.781, 4.692, 10.286], [7.81, 1.695, 10.061], [2.058, 3.404, 5.553], [9.74, 7.282, 9.142], [9.603, 6.12, 10.312], [7.018, 8.85, 10.103], [4.563, 2.6, 8.441], [2.44, 8.15, 11.852], [4.092, 4.131, 13.401], [7.27, 4.967, 10.868], [5.439, 8.671, 7.936], [9.938, 9.29, 11.413], [3.94, 5.146, 5.414], [1.858, 6.798, 5.823], [2.423, 4.956, 9.736], [4.308, 0.776, 6.112], [5.916, 5.788, 11.31], [0.799, 8.673, 12.028], [6.03, 9.64, 9.086], [7.02, 7.79, 6.03], [5.875, 9.712, 12.314], [4.162, 1.346, 11.981], [7.302, 1.797, 8.498], [9.805, 8.738, 9.906], [4.41, 7.724, 5.668], [0.564, 7.515, 6.5], [6.972, 8.66, 11.699], [9.622, 7.086, 5.872], [4.414, 2.258, 5.364], [3.206, 2.411, 11.183], [9.716, 0.518, 11.628], [1.221, 1.483, 8.985], [6.127, 2.892, 8.539], [3.434, 6.524, 6.15], [4.98, 2.931, 13.971], [3.928, 3.719, 7.487], [5.436, 10.142, 5.755], [4.317, 1.161, 7.704], [8.194, 6.815, 6.623], [3.628, 3.622, 5.898], [8.135, 2.38, 7.214], [5.135, 5.187, 12.643], [0.884, 2.815, 6.482], [3.536, 6.479, 7.76], [10.145, 1.43, 9.266], [1.424, 10.497, 6.561], [8.848, 4.271, 8.727], [2.868, 0.084, 5.824], [5.616, 8.594, 6.319], [9.466, 3.377, 11.075], [0.703, 9.109, 6.242], [6.485, 7.165, 12.072], [2.999, 3.564, 12.324], [4.882, 10.303, 9.986], [10.112, 3.799, 6.393], [4.102, 2.832, 9.94], [3.333, 6.191, 9.433], [1.507, 2.741, 7.998], [4.924, 6.079, 10.084], [8.526, 8.909, 12.265], [4.536, 10.352, 11.561], [2.709, 7.462, 10.394], [7.791, 3.146, 16.585], [8.159, 0.258, 17.084], [10.044, 0.514, 21.107], [8.296, 9.898, 20.82], [10.088, 0.697, 18.882], [6.544, 9.576, 22.632], [8.295, 7.174, 20.628], [8.292, 1.924, 20.62], [9.895, 3.542, 16.015], [1.549, 0.894, 17.003], [9.462, 8.284, 17.407], [4.793, 8.428, 22.209], [9.98, 6.149, 19.032], [6.432, 5.989, 19.019], [1.293, 8.43, 22.213], [1.292, 4.651, 20.822], [6.775, 8.074, 15.187], [4.793, 9.899, 20.817], [8.293, 3.175, 22.206], [6.507, 0.729, 19.033], [8.294, 4.649, 20.82], [7.956, 2.62, 13.961], [8.269, 7.172, 18.545], [3.045, 1.883, 22.576], [3.048, 7.134, 22.585], [7.984, 5.989, 16.955], [6.544, 5.763, 21.111], [3.145, 0.744, 18.992], [10.234, 10.243, 16.71], [5.029, 5.926, 16.754], [4.791, 4.65, 20.821], [6.54, 7.135, 22.58], [6.542, 1.883, 22.574], [1.39, 8.923, 16.863], [9.913, 3.087, 18.06], [4.79, 7.175, 20.625], [2.965, 5.961, 18.271], [4.791, 1.924, 20.62], [10.04, 1.882, 22.579], [1.293, 9.9, 20.82], [3.043, 0.514, 21.105], [1.29, 7.177, 20.63], [10.043, 1.568, 15.45], [8.237, 1.795, 18.465], [8.295, 8.427, 22.211], [3.29, 4.487, 16.852], [3.042, 9.576, 22.633], [1.29, 1.927, 20.623], [4.792, 3.175, 22.206], [10.045, 9.574, 22.636], [10.041, 7.132, 22.588], [6.571, 4.64, 17.46], [10.043, 5.765, 21.114], [1.304, 2.253, 18.412], [1.292, 3.177, 22.208], [6.545, 0.512, 21.105], [3.042, 5.765, 21.113], [6.41, 9.646, 16.462], [6.539, 8.417, 18.142], [3.17, 3.216, 18.461], [3.216, 8.541, 18.773], [6.442, 2.318, 15.08], [4.781, 7.339, 18.318], [4.91, 1.964, 18.505], [6.542, 4.323, 22.634], [5.083, 3.317, 16.732], [6.749, 0.39, 14.829], [4.868, 0.57, 16.921], [4.416, 8.547, 16.44], [10.043, 4.322, 22.636], [3.069, 9.964, 17.374], [3.041, 4.323, 22.636], [6.599, 3.223, 18.86], [9.795, 5.277, 15.123], [3.077, 7.445, 13.163], [8.907, 7.271, 15.336], [4.669, 7.1, 14.625], [1.217, 7.358, 18.399], [8.81, 0.634, 13.903], [9.652, 9.396, 14.985], [3.556, 4.967, 14.722], [1.413, 3.743, 16.645]]}, "structure_after_r2SCAN": {"cell_angstrom": [10.5, 10.5, 28.0], "elements": "O Si O O O O Si O O O Si O O Si O O Si Si Si O O Si O O O Si Si O Si O O O Si O O Si Si O O Si O Si O Si O O O O Si Si O O Si O O Si O O Si O O O O O O O Si O O O Si O O O Hf O O O O O Hf O O Hf O O Hf O O O Hf O O O Hf O O O Hf O Hf O O O O O O O O O O O Hf O O Hf Hf Hf O O Hf O O Hf Hf Hf Hf Hf Hf Hf O O O Hf Hf Hf O O O O O O Hf O O O O Gd Gd Dy Dy O O O", "tags": "0100100010110011011101001011001101001001100010000001001000010111011011111122122211121122122121122121112221121222221121222221212221111111211112121111111111", "positions_angstrom": [[7.891, 5.193, 6.502], [9.329, 1.829, 10.552], [6.822, 0.282, 8.232], [1.609, 0.13, 8.183], [1.848, 1.663, 10.481], [0.536, 1.276, 6.061], [8.693, 3.921, 7.167], [8.406, 7.182, 8.204], [3.083, 9.538, 11.775], [0.491, 7.145, 8.096], [8.806, 4.694, 10.277], [7.808, 1.702, 10.062], [2.058, 3.404, 5.553], [9.74, 7.282, 9.142], [9.608, 6.134, 10.323], [6.996, 8.836, 10.109], [4.563, 2.6, 8.441], [2.374, 8.083, 11.74], [4.038, 4.112, 13.238], [7.284, 4.963, 10.837], [5.439, 8.671, 7.936], [9.908, 9.268, 11.358], [3.94, 5.146, 5.414], [1.858, 6.798, 5.823], [2.523, 4.869, 9.777], [4.308, 0.776, 6.112], [5.915, 5.775, 11.208], [0.735, 8.576, 11.959], [6.03, 9.64, 9.086], [7.02, 7.79, 6.03], [5.756, 9.61, 12.312], [4.059, 1.277, 11.997], [7.302, 1.797, 8.498], [9.759, 8.759, 9.848], [4.41, 7.724, 5.668], [0.564, 7.515, 6.5], [6.919, 8.634, 11.698], [9.622, 7.086, 5.872], [4.414, 2.258, 5.364], [3.158, 2.366, 11.155], [9.725, 0.484, 11.555], [1.221, 1.483, 8.985], [6.127, 2.892, 8.539], [3.434, 6.524, 6.15], [4.992, 2.941, 13.738], [3.928, 3.719, 7.487], [5.436, 10.142, 5.755], [4.317, 1.161, 7.704], [8.194, 6.815, 6.623], [3.628, 3.622, 5.898], [8.135, 2.38, 7.214], [5.077, 5.175, 12.501], [0.884, 2.815, 6.482], [3.536, 6.479, 7.76], [10.133, 1.446, 9.228], [1.424, 10.497, 6.561], [8.848, 4.271, 8.727], [2.868, 0.084, 5.824], [5.616, 8.594, 6.319], [9.496, 3.382, 11.055], [0.703, 9.109, 6.242], [6.454, 7.123, 12.072], [2.891, 3.515, 12.271], [4.871, 10.29, 9.983], [10.112, 3.799, 6.393], [4.127, 2.716, 9.953], [3.317, 6.136, 9.402], [1.507, 2.741, 7.998], [4.956, 6.141, 9.998], [8.486, 8.89, 12.22], [4.447, 10.3, 11.535], [2.675, 7.46, 10.277], [7.879, 3.049, 16.205], [8.291, 0.127, 16.706], [10.138, 0.368, 20.676], [8.39, 9.752, 20.39], [10.193, 0.568, 18.478], [6.638, 9.43, 22.201], [8.389, 7.028, 20.198], [8.385, 1.778, 20.19], [10.0, 3.497, 15.733], [1.665, 0.785, 16.624], [9.589, 8.182, 17.059], [4.887, 8.282, 21.779], [10.07, 6.004, 18.614], [6.555, 5.857, 18.63], [1.386, 8.284, 21.782], [1.386, 4.505, 20.392], [6.925, 8.069, 14.903], [4.887, 9.753, 20.387], [8.386, 3.029, 21.776], [6.599, 0.584, 18.593], [8.388, 4.503, 20.39], [7.934, 2.537, 13.563], [8.373, 7.045, 18.127], [3.138, 1.737, 22.146], [3.142, 6.988, 22.154], [8.068, 5.876, 16.542], [6.637, 5.617, 20.681], [3.229, 0.613, 18.601], [10.379, 10.134, 16.383], [5.124, 5.822, 16.437], [4.885, 4.505, 20.391], [6.634, 6.989, 22.149], [6.636, 1.737, 22.144], [1.501, 8.802, 16.497], [9.98, 2.983, 17.757], [4.883, 7.029, 20.194], [3.092, 5.831, 18.032], [4.885, 1.778, 20.19], [10.134, 1.736, 22.149], [1.386, 9.754, 20.389], [3.137, 0.368, 20.675], [1.384, 7.031, 20.2], [10.116, 1.547, 15.193], [8.333, 1.683, 18.061], [8.388, 8.281, 21.78], [3.377, 4.394, 16.59], [3.136, 9.43, 22.202], [1.384, 1.781, 20.192], [4.886, 3.029, 21.776], [10.139, 9.428, 22.205], [10.134, 6.986, 22.158], [6.669, 4.534, 17.096], [10.136, 5.619, 20.684], [1.394, 2.136, 18.032], [1.385, 3.032, 21.778], [6.639, 0.366, 20.674], [3.136, 5.62, 20.683], [6.505, 9.585, 16.177], [6.655, 8.287, 17.8], [3.264, 3.071, 18.131], [3.308, 8.418, 18.394], [6.482, 2.271, 14.745], [4.89, 7.242, 17.964], [4.992, 1.847, 18.115], [6.636, 4.178, 22.204], [5.154, 3.232, 16.416], [6.792, 0.35, 14.569], [4.925, 0.478, 16.561], [4.543, 8.452, 16.122], [10.136, 4.177, 22.206], [3.165, 9.841, 17.002], [3.135, 4.178, 22.206], [6.704, 3.083, 18.467], [9.965, 5.199, 14.805], [3.02, 7.354, 13.029], [9.054, 7.219, 14.917], [4.78, 7.035, 14.282], [1.31, 7.219, 18.003], [8.848, 0.584, 13.727], [9.837, 9.341, 14.658], [3.517, 4.936, 14.55], [1.495, 3.648, 16.4]]}, "notes_on_the_results": {"known_limit": "Where our DFT code holds a lanthanide's 4f shell in the core, it uses pslibrary's PAW files with an added f projector. That projector was set by agreement with VASP, so a repeat in VASP isn't wholly independent. "}, "run_times": ["melt and quench of 2 cells with the learned potential PET-MAD, 64 runs (154 atoms): 1,922 to 4,210 s each on 4 vCPUs (AMD EPYC, Intel Xeon).", "r²SCAN relaxation in VASP, 128 runs (154 atoms): 624 to 10,352 s each on 16 vCPUs (AMD EPYC, Intel Xeon).", "HSE06 single point in VASP, 4 runs (154 atoms): 999 to 1,909 s each on 16 vCPUs (AMD EPYC, Intel Xeon)."]}